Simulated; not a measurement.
{"formula": "CrSO4·3H2O", "space_group": "Cc", "property": "phonon spectrum", "method": {"name": "harmonic phonons by finite displacements in r²SCAN+U", "program": "The DFT code for the forces and phonopy 4.13 for the dynamical matrices, with our own scripts for the force constants, their interpolation and the sums", "known_error": "In our tests of r²SCAN on magnetic insulators, mostly with a U, the highest optical frequency at Γ, without any longitudinal shift, was typically 1% from the measured one and at worst 35% (17 crystals), and the entropy, which lacks the spins' part, up to 22% too low (4). Those tests had phonopy's usual interpolation, and not this one, which hasn't been tested against measurement. It's least sure for the softest sound waves, which it can make too stiff or too soft, and so for the displacements, above all in layers, chains or molecules."}, "notes": ["The force constants are from frozen waves at 6 distinct wavevectors, on a superlattice that is at least 11 Å across.", "The LO–TO splitting is from Born charges and ε∞ found by perturbation theory with PBEsol+U, on the crystal as relaxed in PBEsol+U, with a U of 2.8 eV on Cr, so the longitudinal modes and the highest frequency are less sure than the rest.", "The optical frequencies at Γ are without the shift of the longitudinal modes.", "The sums over the modes are given whether or not the crystal survives to each temperature, and leave out anharmonicity, thermal expansion and the spins' part.", "An instability between the calculated wavevectors could be missed, as could a weak one to a uniform strain.", "The Debye temperature is that of a Debye spectrum with the same mean frequency, and can lie far from the usual one, which rests on the sound waves.", "Wavevectors q are in the reciprocal axes of the conventional cell. After ≡ comes the shortest equivalent one.", "The remaining notes are on the crystal's structure and ground state.", "In our tests on oxides, the gap in r²SCAN with a U missed measured ones by 0.5 eV on average, and was about as often too wide as too narrow.", "r²SCAN+U can choose the wrong magnetic order, or give one to a crystal that really has none."], "structure": {"cell": {"a": 5.629, "b": 13.27, "c": 7.485, "beta": 95.21}, "sites": [["Cr", "4a", 0, 0.134, 0], ["H", "4a", 0.0501, 0.3348, 0.5351], ["H", "4a", 0.0862, 0.105, 0.3567], ["H", "4a", 0.1855, 0.3092, 0.7252], ["H", "4a", 0.2341, 0.1977, 0.2927], ["H", "4a", 0.3654, 0.0811, 0.7925], ["H", "4a", 0.3894, 0.0252, 0.9795], ["S", "4a", 0.2386, 0.3832, 0.0808], ["O", "4a", 0.021, 0.4406, 0.1118], ["O", "4a", 0.1684, 0.1321, 0.2563], ["O", "4a", 0.1829, 0.3006, 0.9518], ["O", "4a", 0.1996, 0.309, 0.5949], ["O", "4a", 0.3207, 0.0859, 0.9166], ["O", "4a", 0.3313, 0.3351, 0.2544], ["O", "4a", 0.4207, 0.4507, 0.0158]], "relaxed_in": "r²SCAN+U (U = 1 eV on Cr)", "starting_structure": "a calculated one from the Materials Project"}, "values": {"has_imaginary_modes": false, "highest_frequency_cm-1": 3607, "optical_frequencies_at_gamma_cm-1": [69, 70, 80, 86, 89, 103, 109, 120, 130, 134, 140, 143, 155, 156, 165, 183, 186, 208, 211, 215, 230, 251, 252, 258, 274, 280, 282, 401, 405, 419, 420, 430, 435, 474, 474, 477, 493, 535, 557, 571, 577, 583, 592, 604, 606, 629, 643, 676, 706, 724, 736, 765, 777, 787, 816, 834, 841, 889, 904, 957, 958, 991, 994, 1054, 1078, 1115, 1118, 1127, 1133, 1622, 1626, 1656, 1660, 1664, 1679, 3139, 3170, 3298, 3304, 3306, 3311, 3331, 3371, 3478, 3482, 3584, 3590], "highest_longitudinal_frequency_at_gamma_cm-1": 3607, "frequencies_at_zone_boundary_cm-1": {"q = (1, 0, 0) ≡ (0, 1, 0)": [45, 47, 59, 60, 83, 88, 92, 94, 106, 108, 119, 128, 133, 142, 148, 155, 162, 171, 186, 188, 208, 213, 219, 228, 251, 258, 260, 267, 280, 288, 401, 407, 422, 423, 428, 434, 468, 477, 485, 488, 534, 552, 574, 575, 584, 595, 614, 618, 629, 644, 690, 698, 710, 764, 772, 790, 798, 816, 837, 842, 886, 905, 958, 961, 993, 994, 1062, 1072, 1114, 1119, 1156, 1162, 1622, 1625, 1658, 1663, 1664, 1677, 3140, 3202, 3297, 3304, 3310, 3312, 3346, 3351, 3479, 3483, 3585, 3605], "q = (0, 0, 1/2)": [47, 47, 62, 62, 84, 84, 101, 101, 117, 117, 126, 126, 136, 136, 148, 148, 170, 170, 183, 183, 198, 198, 211, 211, 244, 244, 281, 281, 295, 295, 399, 399, 422, 422, 443, 443, 462, 462, 490, 490, 545, 545, 577, 577, 585, 585, 607, 607, 634, 634, 701, 701, 732, 732, 765, 765, 806, 806, 839, 839, 900, 900, 958, 958, 993, 993, 1087, 1087, 1118, 1118, 1145, 1145, 1627, 1627, 1656, 1656, 1675, 1675, 3157, 3157, 3308, 3308, 3317, 3317, 3384, 3384, 3484, 3484, 3587, 3587], "q = (1/2, 1/2, 0)": [60, 65, 66, 76, 81, 89, 99, 106, 113, 120, 122, 130, 133, 141, 144, 147, 150, 158, 176, 177, 195, 201, 225, 233, 240, 245, 272, 274, 288, 289, 397, 402, 420, 421, 433, 436, 470, 482, 489, 502, 540, 553, 577, 585, 593, 598, 601, 604, 632, 638, 696, 705, 722, 732, 765, 775, 800, 816, 847, 854, 891, 907, 955, 974, 992, 993, 1064, 1068, 1119, 1125, 1132, 1170, 1628, 1629, 1656, 1657, 1666, 1681, 3143, 3165, 3303, 3306, 3309, 3316, 3339, 3347, 3489, 3496, 3588, 3594], "q = (1, 0, 1/2) ≡ (0, 1, 1/2)": [62, 62, 82, 82, 88, 88, 96, 96, 112, 112, 126, 126, 140, 140, 150, 150, 170, 170, 185, 185, 198, 198, 213, 213, 244, 244, 275, 275, 294, 294, 401, 401, 421, 421, 444, 444, 458, 458, 491, 491, 538, 538, 574, 574, 601, 601, 606, 606, 635, 635, 689, 689, 734, 734, 783, 783, 810, 810, 838, 838, 897, 897, 962, 962, 994, 994, 1069, 1069, 1115, 1115, 1162, 1162, 1626, 1626, 1658, 1658, 1672, 1672, 3160, 3160, 3307, 3307, 3324, 3324, 3353, 3353, 3481, 3481, 3593, 3593], "q = (1/2, 1/2, 1/2)": [64, 72, 75, 79, 84, 90, 103, 105, 109, 111, 116, 124, 136, 140, 146, 156, 158, 166, 175, 184, 185, 192, 221, 228, 248, 252, 263, 272, 294, 300, 392, 397, 412, 420, 434, 446, 473, 480, 490, 493, 544, 556, 576, 587, 593, 596, 600, 604, 625, 638, 694, 706, 724, 737, 762, 773, 800, 811, 843, 844, 903, 913, 959, 965, 993, 994, 1065, 1082, 1124, 1128, 1136, 1150, 1626, 1633, 1652, 1658, 1673, 1674, 3153, 3156, 3304, 3304, 3308, 3314, 3345, 3369, 3490, 3491, 3588, 3592]}, "dispersion_cm-1": {"(ζ, 0, 0)": {"ζ = 0": [0, 0, 0, 69, 70, 80, 89, 90, 103, 109, 122, 130, 140, 140, 145, 155, 157, 165, 186, 189, 210, 211, 225, 230, 252, 253, 258, 275, 280, 282, 401, 406, 420, 420, 432, 435, 474, 476, 479, 493, 535, 558, 572, 577, 592, 592, 606, 617, 630, 643, 688, 706, 724, 737, 765, 777, 815, 816, 836, 841, 889, 904, 957, 969, 991, 993, 1062, 1078, 1115, 1127, 1133, 1166, 1623, 1626, 1656, 1663, 1665, 1679, 3145, 3170, 3304, 3304, 3311, 3313, 3334, 3371, 3482, 3511, 3590, 3592], "ζ = 1/2*": [62, 65, 72, 73, 80, 89, 100, 104, 114, 120, 124, 125, 134, 139, 144, 149, 153, 157, 175, 178, 195, 200, 225, 234, 239, 245, 273, 273, 287, 288, 399, 400, 420, 421, 434, 435, 470, 482, 491, 500, 542, 551, 580, 584, 594, 598, 599, 604, 635, 635, 701, 704, 720, 730, 763, 779, 797, 816, 846, 856, 891, 907, 955, 974, 992, 993, 1065, 1067, 1119, 1127, 1133, 1167, 1628, 1628, 1656, 1657, 1667, 1681, 3143, 3165, 3304, 3306, 3309, 3316, 3339, 3347, 3489, 3497, 3589, 3594], "ζ = 1": [45, 47, 59, 60, 83, 88, 92, 94, 106, 108, 119, 128, 133, 142, 148, 155, 162, 171, 186, 188, 208, 213, 219, 228, 251, 258, 260, 267, 280, 288, 401, 407, 422, 423, 428, 434, 468, 477, 485, 488, 534, 552, 574, 575, 584, 595, 614, 618, 629, 644, 690, 698, 710, 764, 772, 790, 798, 816, 837, 842, 886, 905, 958, 961, 993, 994, 1062, 1072, 1114, 1119, 1156, 1162, 1622, 1625, 1658, 1663, 1664, 1677, 3140, 3202, 3297, 3304, 3310, 3312, 3346, 3351, 3479, 3483, 3585, 3605]}, "(0, ζ, 0)": {"ζ = 0": [0, 0, 0, 69, 70, 81, 86, 89, 105, 109, 120, 132, 134, 143, 143, 156, 161, 179, 183, 186, 209, 215, 221, 230, 251, 256, 258, 274, 280, 291, 401, 405, 419, 421, 430, 435, 474, 474, 477, 493, 539, 557, 571, 577, 583, 592, 604, 617, 629, 645, 676, 712, 736, 757, 769, 777, 787, 820, 834, 842, 893, 904, 957, 958, 991, 993, 1054, 1082, 1118, 1122, 1133, 1169, 1622, 1626, 1657, 1660, 1664, 1680, 3139, 3207, 3298, 3305, 3306, 3314, 3331, 3372, 3478, 3484, 3584, 3607], "ζ = 1/2*": [25, 34, 60, 62, 75, 80, 88, 91, 103, 111, 119, 131, 135, 142, 144, 157, 161, 175, 184, 188, 209, 216, 219, 229, 251, 257, 258, 271, 279, 289, 401, 407, 420, 423, 429, 434, 470, 476, 481, 491, 536, 559, 566, 578, 583, 596, 608, 618, 629, 645, 681, 707, 721, 764, 770, 783, 793, 819, 836, 841, 889, 905, 958, 960, 992, 994, 1058, 1078, 1118, 1119, 1143, 1168, 1622, 1626, 1657, 1661, 1664, 1679, 3139, 3205, 3298, 3304, 3308, 3313, 3336, 3364, 3479, 3484, 3585, 3606], "ζ = 1": [45, 47, 59, 60, 83, 88, 92, 94, 106, 108, 119, 128, 133, 142, 148, 155, 162, 171, 186, 188, 208, 213, 219, 228, 251, 258, 260, 267, 280, 288, 401, 407, 422, 423, 428, 434, 468, 477, 485, 488, 534, 552, 574, 575, 584, 595, 614, 618, 629, 644, 690, 698, 710, 764, 772, 790, 798, 816, 837, 842, 886, 905, 958, 961, 993, 994, 1062, 1072, 1114, 1119, 1156, 1162, 1622, 1625, 1658, 1663, 1664, 1677, 3140, 3202, 3297, 3304, 3310, 3312, 3346, 3351, 3479, 3483, 3585, 3605]}, "(0, 0, ζ)": {"ζ = 0": [0, 0, 0, 69, 70, 80, 87, 89, 103, 109, 121, 130, 134, 140, 143, 155, 158, 165, 186, 191, 210, 211, 215, 230, 251, 252, 258, 279, 282, 315, 401, 407, 419, 420, 434, 435, 474, 474, 478, 493, 535, 557, 571, 577, 583, 592, 605, 606, 635, 643, 692, 706, 724, 737, 765, 777, 787, 816, 835, 841, 889, 911, 957, 958, 991, 994, 1078, 1093, 1115, 1124, 1127, 1157, 1624, 1626, 1656, 1662, 1665, 1679, 3148, 3170, 3304, 3305, 3311, 3325, 3371, 3408, 3482, 3490, 3584, 3590], "ζ = 1/4*": [24, 32, 63, 76, 78, 85, 90, 93, 100, 109, 125, 129, 131, 137, 144, 152, 161, 169, 185, 185, 205, 208, 218, 219, 244, 249, 271, 280, 287, 306, 399, 404, 420, 423, 435, 441, 464, 471, 485, 492, 538, 552, 576, 577, 583, 590, 606, 607, 633, 640, 695, 705, 727, 736, 765, 770, 795, 814, 837, 839, 893, 908, 957, 958, 992, 994, 1081, 1092, 1116, 1122, 1133, 1154, 1625, 1626, 1656, 1659, 1670, 1678, 3150, 3166, 3306, 3307, 3312, 3323, 3373, 3400, 3482, 3487, 3585, 3589], "ζ = 1/2": [47, 47, 62, 62, 84, 84, 101, 101, 117, 117, 126, 126, 136, 136, 148, 148, 170, 170, 183, 183, 198, 198, 211, 211, 244, 244, 281, 281, 295, 295, 399, 399, 422, 422, 443, 443, 462, 462, 490, 490, 545, 545, 577, 577, 585, 585, 607, 607, 634, 634, 701, 701, 732, 732, 765, 765, 806, 806, 839, 839, 900, 900, 958, 958, 993, 993, 1087, 1087, 1118, 1118, 1145, 1145, 1627, 1627, 1656, 1656, 1675, 1675, 3157, 3157, 3308, 3308, 3317, 3317, 3384, 3384, 3484, 3484, 3587, 3587]}}, "density_of_states": {"bin_width_cm-1": 200, "percent_of_modes": [24, 11, 16, 12, 11, 7, 0, 0, 7, 0, 0, 0, 0, 0, 0, 2, 7, 4, 0]}, "mean_frequency_cm-1": 951, "mean_frequency_by_element_cm-1": {"Cr": 217, "H": 1687, "S": 676, "O": 465}, "debye_temperature_of_the_mean_frequency_K": 1825, "widest_gap_cm-1": 1458, "branch_groups": [{"branches": 30, "range_cm-1": [0, 315], "kinetic_energy_percent": {"O": 73, "Cr": 15}}, {"branches": 6, "range_cm-1": [392, 447], "kinetic_energy_percent": {"O": 84}}, {"branches": 4, "range_cm-1": [456, 502], "kinetic_energy_percent": {"O": 74, "Cr": 17}}, {"branches": 2, "range_cm-1": [533, 559], "kinetic_energy_percent": {"H": 78, "O": 17}}, {"branches": 6, "range_cm-1": [566, 618], "kinetic_energy_percent": {"O": 49, "H": 37, "S": 14}}, {"branches": 2, "range_cm-1": [624, 645], "kinetic_energy_percent": {"O": 63, "S": 20, "H": 16}}, {"branches": 8, "range_cm-1": [676, 820], "kinetic_energy_percent": {"H": 87, "O": 11}}, {"branches": 2, "range_cm-1": [834, 856], "kinetic_energy_percent": {"H": 92}}, {"branches": 2, "range_cm-1": [886, 914], "kinetic_energy_percent": {"H": 92}}, {"branches": 2, "range_cm-1": [954, 974], "kinetic_energy_percent": {"H": 90}}, {"branches": 2, "range_cm-1": [991, 994], "kinetic_energy_percent": {"O": 97}}, {"branches": 6, "range_cm-1": [1054, 1174], "kinetic_energy_percent": {"O": 53, "S": 43}}, {"branches": 2, "range_cm-1": [1622, 1633], "kinetic_energy_percent": {"H": 93}}, {"branches": 4, "range_cm-1": [1652, 1681], "kinetic_energy_percent": {"H": 93}}, {"branches": 2, "range_cm-1": [3139, 3207], "kinetic_energy_percent": {"H": 94}}, {"branches": 6, "range_cm-1": [3297, 3431], "kinetic_energy_percent": {"H": 94}}, {"branches": 2, "range_cm-1": [3478, 3513], "kinetic_energy_percent": {"H": 94}}, {"branches": 2, "range_cm-1": [3584, 3607], "kinetic_energy_percent": {"H": 94}}], "zero_point_energy_meV_per_atom": 176.9, "vibrational_free_energy_meV_per_atom": {"50 K": 177, "100 K": 175, "200 K": 168, "298 K": 156, "600 K": 95, "1000 K": -29}, "vibrational_entropy_J_per_K_mol_atoms": {"50 K": 1.3, "100 K": 4.1, "200 K": 9.4, "298 K": 13.9, "600 K": 24.7, "1000 K": 34.5}, "isochoric_heat_capacity_J_per_K_mol_atoms": {"50 K": 2.6, "100 K": 5.7, "200 K": 9.8, "298 K": 12.8, "600 K": 17.8, "1000 K": 20.5}, "isochoric_specific_heat_at_298_K_J_per_g_K": 0.953, "mean_on_site_force_constant_N_per_m": {"Cr": 222, "H": 254, "S": 1223, "O": 447}, "rms_displacement_along_one_axis_at_298_K_Å": {"Cr": 0.109, "H": 0.182, "S": 0.103, "O": 0.139}, "rms_displacement_along_one_axis_at_0_K_Å": {"Cr": 0.049, "H": 0.138, "S": 0.046, "O": 0.071}, "rms_displacement_by_axis_at_298_K_Å": {"Cr": {"a": 0.106, "b": 0.121, "c": 0.098}, "H": {"a": 0.18, "b": 0.199, "c": 0.163}, "S": {"a": 0.11, "b": 0.104, "c": 0.093}, "O": {"a": 0.144, "b": 0.147, "c": 0.124}}}, "ground_state": {"method": "r²SCAN+U", "program": "dft", "energy_above_hull_meV_per_atom": 62, "magnetic_order": "antiferromagnetic"}, "notes_on_the_results": {"notes": ["For the interpolation, each force constant, apart from the dipoles' part, which is summed by Ewald's method, is shared among its pair's periodic images, with weights that fall as the seventh power of their distance, and the shares are then adjusted to meet Born and Huang's conditions of rotational invariance and zero stress. That leaves the modes at the superlattice's own wavevectors as they were calculated.", "The zone's boundary is listed only where a wave doubles the cell. The softest mode there has 59% of its kinetic energy on O, 23% on Cr and 15% on S, and moves the atoms mostly along c.", "The forces are those of its calculated antiferromagnetic order at 0 K.", "The dispersion's lines are in the reciprocal axes of the conventional cell, and run from Γ up to the wave that doubles the primitive cell. A point with * is interpolated, which is least sure for the lowest branches, and can make a real mode imaginary, or an imaginary one real. At ζ = 0 the longitudinal modes have their shift for that direction."]}, "run_times": {"this_property": ["r²SCAN+U single point, 406 runs (spin-polarised): from 31 s (60 atoms, 40 k-points) to 5.8 min (120 atoms, 20 k-points) on 16 vCPUs, summing to 9.5 h.", "PBEsol+U single point, 2 runs (60 atoms, 16 k-points, spin-polarised): 11 to 31 s each on 16 vCPUs.", "PBEsol+U search for the lowest filling of the orbitals (60 atoms, 6 k-points, spin-polarised, light settings): 37 s on 4 vCPUs (Intel Xeon).", "PBEsol+U relaxation, 3 runs (60 atoms, spin-polarised): from 31 s (80 k-points, 2 steps) to 2.2 min (16 k-points, 4 steps) on 16 vCPUs, summing to 3.3 min.", "PBEsol+U single point with band energies, 2 runs (60 atoms, 80 k-points, spin-polarised): 41 s (bands at 31 k-points) and 56 s (bands at 57 k-points) on 16 vCPUs (AMD EPYC).", "PBEsol+U DFPT permittivity and Born charges with their ground state (60 atoms, 24 k-points, further k-points of its own for the field's response, spin-polarised): 48 s on 16 vCPUs (AMD EPYC).", "phonopy, phonon spectrum and thermal properties from given force constants (30 atoms): 20 s on 4 vCPUs (AMD EPYC).", "phonopy, phonon spectrum and thermal properties from given force constants (30 atoms): 3.0 min on 1 vCPU (Intel Xeon).", "phonopy, phonon density of states from given force constants (30 atoms): 68 s on 1 vCPU (Intel Xeon).", "phonopy, phonon dispersion from given force constants (30 atoms): 2 s on 1 vCPU (Intel Xeon).", "Together these used 153 vCPU-hours."]}}